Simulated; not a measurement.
{"film": "amorphous In–Ga oxide (In:Ga = 1:5)", "defect": "one added H", "method": "Plane-wave PAW DFT in VASP 6.6.1, with the potentials In_d, Ga_d_GW, Zn, O and H, at 450 eV, in a periodic amorphous cell of about 72 metal atoms, made self-consistent at the one k-point (¼, ¼, ¼). Each run begins with a rough one in PBEsol, which in a charged cell gives a BRMIX warning, as it starts from neutral atoms. Every run is a single point at a structure that r²SCAN relaxed in our DFT code, in a cell that a learned potential had quenched. A defect's structure is a minimum from a search about one site. It needn't be the lowest there, nor its charge the stable one. The cell has one defect for about 100 O, and a uniform background cancels any charge. Its O are matched to the perfect film's by the least movement, which also names any vacant site, and a distance from the defect is from the nearest of that site and its H. r²SCAN and LAK are meta-GGAs, and HSE06 is a screened hybrid. A quadrupole coupling, as NMR sees it, is C_Q = eQV_zz/h, where V_zz is the largest principal value in size of the electric field gradient at the nucleus, with the atoms at rest and no spin. η is that tensor's asymmetry, from 0 to 1, and near 1 the sign of C_Q means little. Q is 2.85783 for ²H, −25.58 for ¹⁷O, 772 for ¹¹⁵In, 107 for ⁷¹Ga and 122 for ⁶⁷Zn, in mb (Pyykkö, Mol. Phys. 116, 1328, 2018), the last good to 8%. The cores are frozen, so their polarisation is left out. The atoms described are any H, any hydroxyl's O, the nearest metal to any H on metal and, where electrons are trapped, the nearby metal or pair of metals whose spheres gain most s electrons in r²SCAN. Beside an H, those must also match the metals that hold the electrons in our DFT code. If that leaves no O or no metal, the most changed one is added, which is that within 4 Å whose 1s level the defect moves most, up or down. In, Ga and Zn count as bonded to O within 2.65, 2.35 and 2.5 Å, and to H within 2.45, 2.2 and 2.25, and H to O within 1.3.", "film's_making": "The film is modelled by 8 cubic, periodic and stoichiometric cells of 180 atoms, with no surface and no hydrogen of their own. A learned potential cooled each from a melt, at 10 K/ps from 1,900 to 700 K, at no pressure. r²SCAN relaxed the cells to zero pressure, though a cube keeps a shear stress of about 1 GPa, and aged them: it put a vacancy (neutral, and +2) or a proton at each O, or a hydride beside each metal atom, relaxed, undid that and relaxed again, and kept any form that was over 0.04 eV lower with no O–O or metal–metal bond. A wider search can still find lower ones. A sputtered or ALD film isn't made so, and its structure may differ.", "known_errors": "Against PySCF's r²SCAN with all electrons in 11 small molecules, the gradients at In, Ga and Zn were on average 10 to 12% too small with the usual potentials, and 2 to 4% with semicore ones, which free the next s and p shells. With either they were about 4% too small at O, and 3% too large at H. In four cells of amorphous InGaZnO₄, semicore potentials raised In's by 10%, Ga's by 9% and Zn's by 4%. No value here is corrected for that. In five defects' cells with the usual potentials, a cutoff of 600 eV or four k-points moved an element's in r²SCAN by under 1% on average. No larger cell was tried, and no second code has repeated a film.", "lab_check": "Against seven measured couplings of Zn, Ga and O in crystalline oxides and hydroxides, r²SCAN's median miss was 20%, which misses our bar of 15%, LAK's 20% and HSE06's 18%. r²SCAN's were 20 to 26% too small at three Ga, 43% at the one Zn, and up to 17% too large at three O. With semicore potentials, which we tried afterwards, its median miss was 18%. We found none at In or H, or in a film.", "series": "Quadrupole couplings: added H atoms in amorphous In–Ga oxide (In:Ga = 1:5)", "cell": {"name": "cell 1, site 116", "atoms_with_no_defect": "In12 Ga60 O108", "side_Å": 12.97, "film's_density_g/cm³": 5.5}, "charge": "−1", "hydrogen_is": "a hydroxyl", "atoms_within_4_Å_of_the_defect_or_described_below,_by_their_numbers_in_this_cell,_xyz_in_Å": "H 180: 0.00 0.00 0.00; O 83: -0.19 -0.17 0.96; O 85: -0.31 0.44 -1.52; Ga 28: 0.60 -1.95 1.23; O 126: 1.99 1.32 0.03; Ga 53: 0.62 2.02 -1.12; In 8: -2.23 -1.10 -0.40; In 1: 1.39 0.97 2.01; O 175: -0.44 2.62 0.49; O 154: -0.92 -2.56 0.20; O 116: 2.04 -1.91 -0.32; Ga 44: -1.90 1.82 1.38; Ga 42: -0.26 -0.68 -2.93; O 144: -2.93 0.73 0.30; O 164: 2.05 -1.06 2.15; O 174: -1.85 -1.52 -2.46; O 72: -1.58 0.92 2.95; Ga 31: 2.56 -1.64 -2.13; O 107: -0.25 -2.38 2.90; Ga 59: 3.72 1.06 -0.58; O 153: 1.30 -1.45 -3.44; Ga 71: 0.46 2.78 -3.47", "about_this_form": ["Its H is bonded as at charge +1, and metals nearby trap the two further electrons. Except in Ga-rich films with no In, such forms nearly always lie over their site's form at +1 in HSE06, even with the Fermi level at the conduction edge."], "nuclei": [{"nucleus": "²H of atom 180", "is": "a hydroxyl's H", "neighbours_(and_how_many_O_each_metal_has)": "nearest O at 0.992 and 1.61 Å; its O has Ga at 1.97 Å (6 O), In at 2.21 Å (5 O), In at 2.63 Å (5 O)", "C_Q_MHz": {"r²SCAN": 0.204, "LAK": 0.202, "HSE06": 0.205}, "η": {"r²SCAN": 0.09, "LAK": 0.09, "HSE06": 0.09}}, {"nucleus": "¹⁷O of atom 83", "is": "a hydroxyl's O", "neighbours_(and_how_many_O_each_metal_has)": "Ga at 1.97 Å (6 O), In at 2.21 Å (5 O), In at 2.63 Å (5 O); H at 0.992 Å", "from_the_defect_Å": 0.99, "in_the_perfect_film": "Ga at 1.82 Å (4 O), Ga at 1.94 Å (5 O), In at 2.20 Å (6 O)", "moved_from_there_Å": 0.67, "in_the_perfect_film_in_r²SCAN": {"C_Q_MHz": 3.96, "η": 0.84}, "C_Q_MHz": {"r²SCAN": -3.97, "LAK": -4.32, "HSE06": -3.92}, "η": {"r²SCAN": 0.48, "LAK": 0.4, "HSE06": 0.5}}, {"nucleus": "⁷¹Ga of atom 53", "is": "a metal with a share of the trapped electrons", "neighbours": "O at 1.88, 1.92 and 2.02 Å; nearest metal Ga at 2.48 Å", "from_the_defect_Å": 2.39, "in_the_perfect_film": "O at 1.82, 1.83, 1.84 and 1.88 Å; nearest metal Ga at 3.05 Å", "moved_from_there_Å": 1.03, "s_electrons_gained_in_r²SCAN": 0.12, "in_the_perfect_film_in_r²SCAN": {"C_Q_MHz": -9.1, "η": 0.68}, "C_Q_MHz": {"r²SCAN": -23.5, "LAK": -25.1, "HSE06": -24.9}, "η": {"r²SCAN": 0.89, "LAK": 0.84, "HSE06": 0.85}}, {"nucleus": "⁷¹Ga of atom 71", "is": "a metal with a share of the trapped electrons", "neighbours": "O at 1.92, 1.96, 2.03 and 2.18 Å; nearest metal Ga at 2.48 Å", "from_the_defect_Å": 4.47, "in_the_perfect_film": "O at 1.91, 1.92, 1.97, 1.97 and 1.98 Å; nearest metal Ga at 2.79 Å", "moved_from_there_Å": 0.32, "s_electrons_gained_in_r²SCAN": 0.11, "in_the_perfect_film_in_r²SCAN": {"C_Q_MHz": 14.9, "η": 0.29}, "C_Q_MHz": {"r²SCAN": -24.0, "LAK": -25.3, "HSE06": -25.3}, "η": {"r²SCAN": 0.84, "LAK": 0.79, "HSE06": 0.8}}], "other_atoms_within_4_Å": {"columns": "the atom (and its neighbours), its distance from the defect in Å, C_Q in MHz in the perfect film in r²SCAN, the same here in r²SCAN, LAK and HSE06, and η here in r²SCAN", "rows": ["O 85 (Ga2, was Ga3) 1.61 6.42 -4.48 -4.23 -4.71 0.76", "Ga 28 (6 O, was 5 O) 2.38 19.6 -15.0 -15.3 -15.6 0.83", "O 126 (InGa2) 2.39 6.85 6.44 6.08 6.63 0.08", "In 8 (5 O, was 6 O) 2.52 -167 -263 -263 -277 0.53", "In 1 (5 O) 2.63 395 -278 -276 -294 0.99", "O 175 (Ga3) 2.71 5.57 5.44 5.12 5.60 0.33", "O 154 (In2Ga, was In2Ga2) 2.73 3.26 4.74 4.47 4.96 0.57", "O 116 (Ga4) 2.81 -3.24 -3.25 -3.09 -3.37 0.15", "Ga 44 (4 O) 2.97 6.8 9.6 9.7 9.8 0.54", "Ga 42 (4 O) 3.02 23.6 34.5 34.6 35.8 0.42", "O 144 (InGa2) 3.04 5.46 6.09 5.64 6.35 0.34", "O 164 (InGa2) 3.16 4.77 3.07 2.97 3.13 0.32", "O 174 (InGa2) 3.43 5.63 4.42 4.07 4.63 0.47", "O 72 (InGa2) 3.47 5.11 5.93 5.64 6.05 0.49", "Ga 31 (4 O) 3.71 -15.1 14.7 14.6 15.1 0.76", "O 107 (Ga3) 3.76 -2.93 2.70 2.46 2.89 0.72", "Ga 59 (5 O) 3.91 10.6 6.8 6.7 6.9 0.72", "O 153 (Ga3) 3.95 6.26 6.18 5.84 6.34 0.24"]}, "run_times": ["r²SCAN ground state, with core levels and field gradients, in VASP, 2 runs (180 to 181 atoms): 590 to 837 s each on 16 vCPUs (AMD EPYC, Intel Xeon).", "LAK ground state, with core levels and field gradients, in VASP (181 atoms): 1,077 s on 16 vCPUs (AMD EPYC).", "HSE06 ground state, with core levels and field gradients, in VASP (181 atoms): 3,997 s on 16 vCPUs (AMD EPYC)."]}